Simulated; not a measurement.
{"series": "The residual resistivity of VSi2 (C40) with Si on sites of V", "what_changes": "their number", "about": "These values are gathered from the members' own records, and the series may have further members that aren't given here. A pair of members is compared in the methods that have both. The methods disagree on it if two put it in opposite orders, each by more than any stated margin, and it's otherwise too close to tell if one is within that margin. Signs are counted likewise. A percentage is null where the mean size is within the margin. Agreement between methods doesn't show that they're right.", "quantities": [{"quantity": "the residual resistivity, in µΩ·cm", "methods_and_checks": ["The Kubo–Greenwood formula on plane-wave DFT in VASP, with our own extrapolation from an added scattering rate η to none, in three random supercells of about 200 sites, with their atoms at rest after relaxations by a learned potential and then PBEsol. The cells' scatter leaves a value unsure by several per cent or more, in all the methods alike, so close members' order is unsure. We didn't calculate whether a crystal would hold so much disorder. We compared about 680 of our results with about 3 defects for each 100 sites, in PBEsol, with the dilute limit by another method and program, which they needn't match exactly. In hosts with ample carriers, about 530 defects with no spin gave a median of 0.99 times that limit, with four fifths between 0.78 and 1.22 times, and all between 0.3 and 2.5. Another 70 weak scatterers, whose limit is under 5 µΩ·cm, gave 0.8 to 2.3 times, and 34 that were run with spin 0.2 to 1.9. In semimetals and other hosts with few carriers, 46 gave 0.1 to 3.3 times. That leaves out the cases that we call unresolved and ten whose guests lay in another place, and no larger amount was compared. The functionals share these errors, so their spread is no bound on them. This method narrowly passed its lab check on crystals. r²SCAN (or PBEsol, for three with moments) was off by a factor of 1.32 on average, where our limit for passing is 1.35, against the measured residual resistivities of 21 crystals with 2 to 26% of vacancies or solutes. It gave 0.6 to 1.3 times the measured value, but 3.5 times for one nitride whose perfect crystal is unstable. It put in the right order all ten pairs that differ only in amount, and whose measured values differ by over 20%. None had interstitials or exchanged atoms, and none was of NiAl, TiN, Ru, Mo, Rh or Ir."], "members": [{"member": "3.2 for each 100 of all its sites, which is 10% of its V sites", "note": "The perfect crystal should give zero, but gives 17 µΩ·cm in r²SCAN, 19 µΩ·cm in PBEsol and 19 µΩ·cm in LDA, as the fit can take low transitions between a crystal's own bands for scattering. This value may be too high by about as much. The perfect crystal has few or slow carriers, which so few k-points sample poorly, so with few or weak defects the value may be off severalfold.", "r²SCAN": 158.0, "PBEsol": 150.0, "LDA": 152.0}, {"member": "5.8 for each 100 of all its sites, which is 17% of its V sites", "note": "The perfect crystal should give zero, but gives 17 µΩ·cm in r²SCAN, 19 µΩ·cm in PBEsol and 19 µΩ·cm in LDA, as the fit can take low transitions between a crystal's own bands for scattering. This value may be too high by about as much. The perfect crystal has few or slow carriers, which so few k-points sample poorly, so with few or weak defects the value may be off severalfold.", "r²SCAN": 187.0, "PBEsol": 178.0, "LDA": 180.0}, {"member": "12.2 for each 100 of all its sites, which is 37% of its V sites", "note": "The perfect crystal should give zero, but gives 17 µΩ·cm in r²SCAN, 19 µΩ·cm in PBEsol and 19 µΩ·cm in LDA, as the fit can take low transitions between a crystal's own bands for scattering. But these cells' spectrum in PBEsol is flat on average up to 0.3 eV, and each method's value is within 10% of what its lowest 0.05 eV gives with no fit, so the fit probably doesn't err so here. The perfect crystal has few or slow carriers, which so few k-points sample poorly, so with few or weak defects the value may be off severalfold. In the relaxation up to 14% of a cell's atoms on sites moved by over 0.6 Å, so the lattice has partly rebuilt itself, and the name says only how it began. A relaxation stopped early, with forces of up to 0.11 eV/Å and pressures of up to 0.3 GPa.", "r²SCAN": 185.0, "PBEsol": 174.0, "LDA": 175.0}], "agreement": {"margin": 2.0, "all methods": {"on_each_member's_sign": {"agree": 3, "disagree": 0}, "on_each_pair's_order": {"agree": 2, "disagree": 0, "too_close_to_tell": 1}}, "PBEsol against r²SCAN": {"on_each_member's_sign": {"agree": 3, "disagree": 0}, "on_each_pair's_order": {"agree": 2, "disagree": 0, "too_close_to_tell": 1}, "mean_difference": -9.33, "mean_absolute_difference_as_percent_of_the_mean_size": 5.3, "mean_absolute_difference_in_changes_between_members_as_percent_of_their_mean_size": 10.3}, "LDA against r²SCAN": {"on_each_member's_sign": {"agree": 3, "disagree": 0}, "on_each_pair's_order": {"agree": 2, "disagree": 0, "too_close_to_tell": 1}, "mean_difference": -7.67, "mean_absolute_difference_as_percent_of_the_mean_size": 4.3, "mean_absolute_difference_in_changes_between_members_as_percent_of_their_mean_size": 13.8}}}]}